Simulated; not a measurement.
{"material": "amorphous B₅₄Si₄₆ oxide", "nominal_atomic_percent": {"B": 19.78, "O": 63.37, "Si": 16.85}, "how_its_cells_were_made": "The learned potential PET-MAD-S 1.6 cooled 6 melts of about 101 atoms (starting temperature 3800 to 4500 K) at 100 to 120 K/ps, with its pressure corrected to DFT's, to 45% of their starting temperature, and then to 300 K in a few ps. VASP, in r²SCAN+rVV10 without spin, then relaxed each glass's atoms and volume at 0 K. Springs kept the hot anions from pairing. So fast a quench leaves more disorder than a real glass has, and the composition may really crystallise or unmix.", "cell": "Number 5 of 6. One cell's values scatter about the glass's.", "atoms_in_the_cell": {"B": 20, "O": 64, "Si": 17}, "structure": {"method": "A learned potential's quench, last relaxed in r²SCAN+rVV10 by our DFT code.", "cubic_cell_side_angstrom": 11.275, "positions_angstrom": {"B": [[6.99, 5.79, 4.89], [4.31, 3.98, 10.14], [8.04, 3.49, 5.63], [10.06, 10.89, 10.97], [1.11, 7.04, 3.53], [10.15, 7.18, 3.97], [4.54, 3.93, 7.64], [2.68, 10.2, 8.61], [8.78, 6.77, 10.98], [8.79, 6.95, 5.97], [4.61, 8.43, 0.17], [9.86, 1.41, 7.45], [6.54, 0.91, 8.87], [5.41, 3.27, 0.99], [3.02, 6.15, 2.22], [10.46, 3.84, 5.52], [0.56, 5.44, 9.94], [2.27, 1.63, 0.98], [1.05, 1.66, 7.3], [5.57, 6.34, 2.94]], "O": [[11.24, 7.75, 3.33], [4.72, 5.27, 7.35], [8.83, 0.71, 6.88], [8.78, 3.84, 2.22], [9.73, 7.6, 5.19], [3.5, 7.66, 11.26], [8.36, 4.38, 8.69], [9.32, 3.37, 6.11], [9.52, 6.1, 3.39], [3.16, 1.05, 1.84], [4.36, 6.11, 2.37], [1.44, 6.49, 10.0], [7.18, 2.03, 9.33], [9.72, 2.15, 8.59], [8.64, 6.85, 9.62], [3.55, 7.25, 8.68], [2.22, 5.89, 6.9], [2.08, 1.06, 11.04], [4.6, 3.44, 8.92], [5.46, 9.36, 7.81], [4.9, 8.91, 1.41], [9.2, 6.37, 7.13], [7.0, 11.22, 5.16], [8.86, 3.12, 10.95], [0.79, 4.35, 10.74], [11.09, 1.27, 6.86], [10.77, 5.46, 9.1], [5.2, 2.67, 2.2], [1.55, 2.73, 1.39], [2.24, 7.13, 2.8], [1.32, 1.8, 8.65], [7.68, 4.61, 4.99], [8.95, 10.28, 10.37], [6.53, 7.08, 2.25], [10.15, 10.35, 0.99], [7.16, 2.48, 5.8], [4.59, 10.16, 5.39], [6.3, 9.21, 3.66], [11.22, 4.8, 1.87], [5.25, 0.23, 3.17], [4.14, 7.68, 6.23], [7.49, 6.89, 5.53], [2.46, 5.18, 1.43], [0.19, 4.33, 6.29], [6.16, 11.19, 9.72], [8.54, 5.63, 0.38], [4.48, 3.21, 11.26], [1.44, 10.56, 9.06], [3.71, 10.35, 9.5], [10.88, 0.51, 10.4], [9.24, 7.84, 0.4], [2.51, 4.06, 5.03], [4.33, 3.04, 6.64], [5.85, 5.81, 4.15], [1.02, 6.14, 4.57], [2.88, 9.77, 7.33], [2.02, 1.84, 6.36], [7.52, 9.47, 1.36], [3.74, 1.92, 4.32], [5.49, 8.71, 10.41], [3.77, 5.21, 10.26], [6.56, 3.96, 0.75], [10.57, 3.8, 4.16], [6.27, 0.76, 7.54]], "Si": [[1.1, 0.69, 9.82], [4.28, 9.25, 6.68], [4.31, 1.5, 2.87], [8.53, 2.9, 9.37], [5.77, 10.55, 4.36], [5.26, 9.9, 9.33], [10.0, 4.64, 2.9], [7.33, 0.96, 6.35], [9.25, 5.74, 8.61], [8.88, 9.4, 0.51], [1.49, 5.11, 5.69], [3.68, 6.51, 7.25], [6.34, 8.69, 2.14], [3.05, 6.64, 10.08], [1.2, 4.25, 1.04], [8.16, 4.11, 0.75], [3.15, 2.68, 5.59]]}}, "density": {"method": "The volume that VASP's r²SCAN+rVV10 gave after the learned potential's quench.", "known_error": "It was 4% from the measured density (root mean square) in 45 oxide glasses and dense films.", "g_per_cm3": 1.99}, "thermal_conductivity": {"method": "Calculated by the harmonic theory of Allen and Feldman, in r²SCAN+rVV10 without spin, by our plane-wave PAW DFT code. That relaxed the cell's atoms again at its volume, to 0.003 eV/Å, and found its force constants by perturbation theory, at 500 eV and Γ. They were interpolated to 4×4×4 wavevectors, with the long-ranged forces of the Born charges. A mode's diffusivity sums its couplings to the others by the heat flux, and we gave that sum's delta function a Gaussian's standard deviation of 1.8 meV, which is four spacings of the lower half of the modes. The modes have Bose–Einstein statistics, and the structure is frozen at every temperature. Anharmonicity, the long free paths of sound waves, any electrons' heat and a film's interfaces are left out.", "known_error": "It usually reads low, and it failed its check on films. For about 55 bulk oxide glasses at room temperature, it gave a median 0.8 of the measured value, and 0.65 to 1.1 for eight in ten. About a quarter of those were measured as diffusivities, which we multiplied by our own heat capacities. For 19 oxide and nitride films the median was 0.8 too, but that range was 0.5 to 1.6, and it predicted the changes between one laboratory's films no better than assuming none. In–Zn and In–Ga–Zn oxides read 0.45 to 0.75, and no oxide of Hf or Zr could be checked. Other temperatures are nearly unchecked, and the cold values can be much lower still, as Si₃N₄'s was at 100 K.", "cautions": ["Some of these results are doubtful; see the notes after them."], "at_300_k_w_per_m_k": 0.681, "along_x_y_and_z_at_300_k_w_per_m_k": [0.722, 0.559, 0.763], "by_temperature_w_per_m_k": {"100 K": 0.341, "150 K": 0.464, "200 K": 0.555, "250 K": 0.625, "300 K": 0.681, "400 K": 0.765, "500 K": 0.823, "600 K": 0.865}, "notes_on_the_results": {"cautions": ["In this cell, some interpolated modes away from Γ are imaginary, and are left out."]}}, "dielectric_response": {"method": "Perturbation theory in r²SCAN+rVV10 by our DFT code, on a shifted 2×2×2 mesh, with the ions' part from the harmonic modes at Γ. One soft mode can dominate that part in a cell.", "known_error": "These weren't themselves checked against measurements. In 356 oxide cells both constants were a median 2% above those of a method in VASP, whose static constant erred by about 25% against measured oxides. That one was 1.6 to 1.8 times too high for five of nine films with much La or Zr, and only 0.4 to 0.6 of the four highest measured constants, those of Nb₂O₅, SrTa₂O₆, LaLuO₃ and a bismuth borate.", "electronic_dielectric_constant": 2.1, "static_dielectric_constant": 3.51, "mean_born_charges_e": {"B": 2.22, "O": -1.55, "Si": 3.24}}, "run_times": ["r²SCAN+rVV10 relaxation, perturbation theory with a field and Allen–Feldman sums in our DFT code (101 atoms): 417 s on 16 vCPUs (AMD EPYC)."]}